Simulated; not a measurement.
{"formula": "Sr2Al2Si3", "space_group": "C2/m", "property": "optical response and colour of a metal", "method": {"name": "r²SCAN", "program": "dft", "known_error": "In our tests on 21 metals, its reflectance near 633 nm missed the measured one by 4 percentage points in the median, but by 19 to 28 in copper, TiN and AuAl₂, and in an earlier test by 38 in VN."}, "notes": ["The spectrum is that of independent particles, without local fields or spin–orbit coupling. The free electrons' damping isn't calculated, but taken as 0.1 eV. The transitions between bands are smeared by 0.1 eV, and their lifetimes, which would smooth peaks and dips, are left out.", "A reflectance is a flat surface's at normal incidence, and the colour is that of its mirror reflection in daylight. They and ε are means over polarisations. The film is free-standing and has that mean ε, and the sunlight is AM1.5G. The sphere is far smaller than the wavelength, and a value for a range is a mean over photon energy.", "The lowest plasmon is taken as the first energy at which ε₁ rises through zero with an ε₂ under 2, or under 5 if that zero is sharp. The strongest peak of energy loss can lie far higher. Over 8 eV ε₁ often grazes zero, so the plasmon can be many eV wide, and another zero could have counted. Its energy hasn't been tested against measurement."], "structure": {"cell": {"a": 16.706, "b": 4.174, "c": 12.089, "beta": 125.46}, "sites": [["Sr", "4i", 0.1185, 0, 0.4591], ["Sr", "4i", 0.2323, 0, 0.8385], ["Al", "4i", 0.0816, 0, 0.1414], ["Al", "4i", 0.4671, 0, 0.1943], ["Si", "4i", 0.1039, 0, 0.9511], ["Si", "4i", 0.3522, 0, 0.715], ["Si", "4i", 0.4371, 0, 0.3857]], "relaxed_in": "r²SCAN", "starting_structure": "a calculated one from the Alexandria database"}, "values": {"unscreened_plasma_energy_of_free_electrons_eV": 2.11, "least_unscreened_plasma_energy_over_polarisations_eV": 1.47, "polarisation_of_plasmon_and_onset": "in the direction in which the crystal conducts best", "lowest_plasmon_eV": 13.32, "interband_onset_eV": null, "reflectance_percent": {"450 nm": 44, "550 nm": 43, "633 nm": 41, "650 nm": 41}, "permittivity_at_633_nm": {"ε1": 14, "ε2": 12}, "interband_ε2": {"0.5 eV": 14, "0.75 eV": 7.6, "1 eV": 6.2, "1.25 eV": 6.7, "1.5 eV": 8.8, "2 eV": 13, "3 eV": 16, "5 eV": 8.5}, "colour_CIELAB": {"L*": 72, "a*": -1, "b*": -1, "C*": 1}, "sunlight_absorbed_by_an_opaque_piece_percent": 60, "daylight_through_a_10_nm_film_percent": 28, "width_of_hyperbolic_range_eV": 0.0, "absorption_of_a_small_sphere_in_water_um2_per_um3": {"400 to 700 nm": 9.6, "700 to 1350 nm": 4.0}, "mean_interband_ε2_from_800_to_2500_nm": 7.7}, "ground_state": {"method": "r²SCAN", "program": "dft", "energy_above_hull_meV_per_atom": 50, "magnetic_order": "none"}, "notes_on_the_results": {"notes": ["The free electrons' plasma energy is 2.11 eV (2.6 along b, 2.1 at 15° from c and 1.5 at 50° from a). The plasmon is given for light polarised in the direction in which the crystal conducts best. That polarisation's ε₁ first rises through zero at 0.84 eV, but with an ε₂ of 8.5 that is too damped to count as a plasmon. The lowest zero that is sharp, or has little loss, is the plasmon at 13.32 eV.", "Up to 8 eV, the mean ε₂ of the transitions between bands has a local peak of 17 at 3.3 eV. For light polarised in the direction in which the crystal conducts best, the ε₂ of the transitions between bands is already over 1 at 0.3 eV, the lowest energy that is looked at, so no onset is given. A clear window, in which it stays under 1 just above the plasmon, is looked for only where the plasmon lies under 5 eV.", "At 633 nm, depending on the polarisation, the reflectance runs from 36 to 45%, a contrast of 9 points.", "Between 0.5 and 5 eV, a small sphere of it in water absorbs with its most prominent peak at 0.68 eV, where its cross-section for each volume is 5.4 μm² per μm³ and ε is −5.1 + 9.9i for the polarisation that absorbs most. By 5 eV that cross-section has risen further, to 60. The sphere's plasmon needs ε₁ near −3.5 and a small ε₂.", "From 3.37 eV to 4.39 eV, ε₁ is negative for one polarisation and positive for another, and that is the widest of several such stretches. But to count as hyperbolic it has to be larger in size than ε₂ in both, and no such range is 0.05 eV wide. Within that stretch it comes nearest at 4.08 eV, where ε is −4.7 + 13i at 14° from c and 5.2 + 15i at 22° from a."]}, "run_times": {"this_property": ["r²SCAN single point with independent-particle optics (14 atoms, 225 k-points, 155 bands, k·p interpolation between the k-points): 48 s on 16 vCPUs (AMD EPYC)."]}}